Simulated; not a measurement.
{"formula": "AgSbSiO5", "space_group": "Pnna", "property": "Mössbauer parameters", "of": {"nucleus": "121Sb"}, "method": {"name": "r²SCAN", "program": "dft", "known_error": "In our tests its isomer shifts missed 16 measured ones by 0.5 mm/s on average, and its quadrupole couplings missed 83 measured ones of various elements, three of them Sb's, by 10% in the median."}, "notes": ["The parameters are for atoms at rest. Velocities are for the γ ray of 37.13 keV. The coupling is eQVzz, for the ground level's tabulated quadrupole moment Q of −543 mb (Stone, IAEA, INDC(NDS)-0833, 2021). A site's number counts its element's sites in the structure's order.", "The isomer shift is against InSb, from the density at the nucleus by a straight line that is fitted to the measured shifts of 16 sites. In our tests that line put InSb itself at +0.47 mm/s, and not at zero. How well it ranks similar crystals hasn't been tested.", "Spin–orbit coupling is left out, which can move the gradients at and beside Sb. In our tests it moved some heavy elements' by next to nothing, and Bi's in Bi₂Se₃ by over half.", "Where the asymmetry is near 1, the signs and Vzz's axis say little.", "The remaining notes are on the crystal's structure and ground state.", "r²SCAN puts Cu's and Ag's filled d levels too high, so such a compound's gap is typically 0.8 to 1.5 eV too narrow, and can close."], "structure": {"cell": {"a": 12.755, "b": 10.761, "c": 6.276}, "sites": [["Ag", "8e", 0.1345, 0.093, 0.4646], ["Sb", "4a", 0, 0, 0], ["Sb", "4d", 0.8674, 0.25, 0.25], ["Si", "4c", 0.25, 0, 0.9228], ["Si", "4d", 0.4383, 0.25, 0.25], ["O", "8e", 0.0171, 0.1327, 0.7867], ["O", "8e", 0.0228, 0.6201, 0.7319], ["O", "8e", 0.1411, 0.7257, 0.0542], ["O", "8e", 0.1495, 0.0099, 0.0807], ["O", "8e", 0.2435, 0.62, 0.7364]], "relaxed_in": "r²SCAN", "starting_structure": "a calculated one from the Open Quantum Materials Database"}, "values": {"sites": {"Sb1": {"isomer_shift_mm_per_s": 8.95, "quadrupole_coupling_mm_per_s": 2.03, "Vzz_1e21_V_per_m2": -4.63, "asymmetry": 0.58, "Vzz_axis": "at 22° to its shortest bond (to O)"}, "Sb2": {"isomer_shift_mm_per_s": 9.19, "quadrupole_coupling_mm_per_s": 2.5, "Vzz_1e21_V_per_m2": -5.71, "asymmetry": 0.94, "Vzz_axis": "along c (towards a neighbouring O)"}}, "mean_isomer_shift_mm_per_s": 9.07}, "ground_state": {"method": "r²SCAN", "program": "dft", "energy_above_hull_meV_per_atom": 30, "magnetic_order": "none"}, "notes_on_the_results": {"notes": ["By Löwdin's projections, Sb1's valence shell holds 0.95 s and 1.74 p electrons, of which the p orbital along the axis of Vzz holds 0.59 electrons, and the two across it 0.57 each on average; Sb2's valence shell holds 0.94 s and 1.72 p electrons, of which the p orbital along the axis of Vzz holds 0.57 electrons, and the two across it 0.58 each on average. These counts move charge from anions to cations, so they compare only between sites with like neighbours, and to about 0.03 electron. In our tests an imbalance of under 0.2 electron followed the gradient poorly. In a few test crystals an s electron was worth about −19 mm/s of shift, and a p electron +1."]}, "run_times": {"this_property": ["r²SCAN single point with electric field gradients (64 atoms, 54 k-points): 39 s on 16 vCPUs (AMD EPYC).", "r²SCAN single point (64 atoms, 54 k-points): 46 s on 16 vCPUs (AMD EPYC).", "Together these used 23 vCPU-minutes."]}}